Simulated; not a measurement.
{"formula": "Sr2CdGe2OS6", "space_group": "P-42_1m", "property": "an insulator's optical gap, which is its quasiparticle gap less the exciton's binding", "method": {"name": "G₀W₀ with the Bethe–Salpeter equation, starting from the crystal as relaxed in r²SCAN", "program": "dft", "as_run": ["Optical gap by G₀W₀ and the Bethe–Salpeter equation, in the DFT code, from r²SCAN's states on its structure from r²SCAN. Spin–orbit coupling, phonons and the ions' screening are left out."], "by_quantity": ["optical gap: G₀W₀ and the Bethe–Salpeter equation, for the lowest exciton, which may be dark or indirect"], "in_general": "The lowest singlet exciton's binding energy is taken off G₀W₀'s gap from r²SCAN, which copper can make 1 eV too low. Spin–orbit coupling, phonons and the ions' screening are left out. The result missed 45 measured optical gaps above 3 eV by 0.4 eV on average, against HSE06's 0.8. It was 0.3 eV too high in d⁰ and f⁰ oxides under 5 eV, probably partly because our basis is incomplete, and averaged 0.3 too low above 5 eV. The DFT code calculates the quasiparticle levels and solves the equation. Our own scripts extrapolate both in k-points and basis, subtract the binding from the gap, and use the Wannier–Mott formula for an exciton that is too wide.", "caveats": ["No parameter was fitted to measurement, but r²SCAN is G₀W₀'s usual start here because it came nearest to measured gaps in tests, which may have included this crystal."]}, "notes": ["Optical gap by G₀W₀ and the Bethe–Salpeter equation, in the DFT code, from r²SCAN's states on its structure from r²SCAN. Spin–orbit coupling, phonons and the ions' screening are left out."], "structure": {"cell": {"a": 9.665, "c": 6.24}, "sites": [["Sr", "4e", 0.1558, 0.6558, 0.4875], ["Cd", "2a", 0, 0, 0], ["Ge", "4e", 0.3762, 0.8762, 0.0951], ["O", "2c", 0, 0.5, 0.788], ["S", "4e", 0.3664, 0.8664, 0.7507], ["S", "8f", 0.0623, 0.1848, 0.7345]], "relaxed_in": "r²SCAN", "starting_structure": "a measured one from the Crystallography Open Database"}, "values": {"optical_gap_by_G₀W₀_and_the_Bethe–Salpeter_equation_in_eV": 4.03, "energy_of_the_lowest_direct_exciton_by_G₀W₀_and_the_Bethe–Salpeter_equation_in_eV": 4.09, "excess_of_the_least_direct_gap_over_the_band_gap_by_G₀W₀_before_the_exciton_in_eV": 0.06, "binding_energy_of_the_exciton_that_the_optical_gap_counts_in_eV": 0.3, "band_gap_by_G₀W₀_before_the_exciton_in_eV": 4.33, "is_found_to_have_a_dark_or_weak_lowest_exciton_with_no_bright_line_within_0.4_eV_(counted_as_no_if_its_brightness_isn't_calculated)": false}, "notes_on_the_results": {"notes": ["Band gap by G₀W₀: 4.33 eV, indirect, from A to Γ. The least direct gap is 4.39 eV, at Γ. Other k-points, in another valley or along a flat band, lie so near an edge in energy that whether the gap is direct is too close to tell. Taken at face value, the valence band is 0.01 eV lower at Z than at A. In r²SCAN the valence-band top is at Z, where G₀W₀'s band is too near its own top to tell which is higher.", "On r²SCAN's bands, all moved by one shift, the equation binds the lowest singlet exciton by 0.31 eV below the least direct gap, with an electronic permittivity of 4.01 in the random-phase approximation, after numerical corrections to the 0.36 and 0.31 eV that meshes of 36 and 64 k-points give. On G₀W₀'s own levels, by a run on a coarse mesh, that becomes 0.30 eV.", "The lowest singlet (2 states alike) is bright.", "Optical gap: 4.03 eV, with a numerical error of about 0.06 eV. The binding energy is taken off the band gap, which lies a little under the least direct one."], "on_the_method": {"uncertainty_of_the_calculation": {"optical gap": "0.06 eV"}}}, "run_times": {"this_calculation": ["G₀W₀@r²SCAN quasiparticle energies with their ground state, 3 runs (24 atoms): from 33 s (2 k-points, 1,434 bands, 100 eV screening cutoff) to 1.7 min (4 k-points, 1,434 bands, 100 eV screening cutoff) on 4 vCPUs (AMD EPYC), summing to 3.8 min.", "G₀W₀@r²SCAN quasiparticle energies with their ground state, 2 runs (24 atoms): 69 s (2 k-points, 2,916 bands, 165 eV screening cutoff) and 79 s (8 k-points, 1,434 bands, 100 eV screening cutoff) on 16 vCPUs (AMD EPYC).", "G₀W₀@r²SCAN quasiparticle energies with their ground state (24 atoms, 2 k-points, 5,660 bands, 260 eV screening cutoff): 3.1 min on 60 vCPUs (AMD EPYC).", "r²SCAN single point with band energies (24 atoms, 16 k-points, bands at 2 k-points): 11 s on 4 vCPUs (AMD EPYC).", "r²SCAN single point with band energies, 2 runs (24 atoms, 72 k-points): 11 s (bands at 8 k-points) and 64 s (bands at 53 k-points) on 16 vCPUs.", "r²SCAN DFPT permittivity and Born charges with their ground state (24 atoms, 54 k-points, 96-point k-mesh for the field's response in a reduced basis): 4.0 min on 16 vCPUs (AMD EPYC).", "BSE@r²SCAN singlet and triplet excitons with their ground state and RPA screening, 4 runs (24 atoms, 19 valence and 5 conduction bands, 468 empty bands in the screening, 50 eV screening cutoff): from 47 s (8 k-points) to 17 min (64 k-points) on 16 vCPUs (AMD EPYC), summing to 22 min.", "BSE@r²SCAN singlet and triplet excitons with their ground state and RPA screening (24 atoms, 8 k-points, 52 valence and 45 conduction bands, 1,528 empty bands in the screening, 110 eV screening cutoff): 5.9 min on 32 vCPUs (AMD EPYC).", "BSE@G₀W₀@r²SCAN singlet exciton with its quasiparticle energies and ground state (24 atoms, 36 k-points, 19 valence and 5 conduction bands, 1,324 empty bands in the screening, 100 eV screening cutoff): 1.7 h on 16 vCPUs (Intel Xeon).", "Together these used 41 vCPU-hours."]}}